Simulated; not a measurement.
{"formula": "Ni2Te3O8", "space_group": "C2/c", "property": "infrared spectrum", "method": {"name": "r²SCAN+U (U = 2.4 eV on Ni), from the harmonic vibrations at Γ and the Born charges, with those charges from Berry phases, and with the electronic permittivity in PBEsol+U (U = 6.2 eV on Ni)", "program": "dft", "known_error": "In our tests of r²SCAN on 200 measured infrared and Raman lines of 41 crystals, half of the frequencies were within 1.6% and nine in ten within 7%, soft ones worst, but no intensity was compared with a measurement; none of those tests was on a magnet."}, "notes": ["By symmetry, the optical modes are 19Ag + 20Bg, seen in Raman spectra alone; and 18Au + 18Bu, seen in infrared spectra alone.", "Only a few kinds of bond are examined in naming a mode's motion, so it may also stretch others.", "The lines are at their harmonic, transverse frequencies. Stability away from Γ wasn't calculated. Intensities are areas, averaged over directions and for a mole of the formula as it's written. A relative one has the largest as 100, and is null where symmetry forbids the line. Brackets give the direction of the field that is absorbed. Only the main shares of the kinetic energy are given.", "The values leave out spin–orbit coupling.", "The remaining notes are on the crystal's structure and ground state.", "In our tests on oxides of divalent Mn or Ni, the gap in r²SCAN with a U was mostly too narrow, by up to 1.8 eV.", "r²SCAN+U can choose the wrong magnetic order, or give one to a crystal that really has none."], "caution": "Some of these results are doubtful; see the notes after them.", "structure": {"cell": {"a": 12.466, "b": 5.219, "c": 11.499, "beta": 98.56}, "sites": [["Ni", "8f", 0.2351, 0.1796, 0.3559], ["Te", "4e", 0, 0.8221, 0.25], ["Te", "8f", 0.1353, 0.1835, 0.0572], ["O", "8f", 0.0815, 0.0515, 0.3539], ["O", "8f", 0.113, 0.1468, 0.6322], ["O", "8f", 0.2014, 0.3447, 0.1966], ["O", "8f", 0.2343, 0.4911, 0.974]], "relaxed_in": "r²SCAN+U (U = 2.4 eV on Ni)", "starting_structure": "a calculated one from the Materials Project"}, "values": {"infrared_active_lines": 36, "strongest_line_cm-1": 494, "its_intensity_km_per_mol": 1275, "total_intensity_km_per_mol": 9429, "highest_polar_longitudinal_frequency_cm-1": 758, "lines": [{"frequency_cm-1": 67, "symmetry": "Ag", "relative_intensity": null, "raman_active": true, "kinetic_energy": "Te 68%, O 17%, Ni 15%"}, {"frequency_cm-1": 68, "symmetry": "Bg", "relative_intensity": null, "raman_active": true, "kinetic_energy": "Te 51%, Ni 26%, O 23%"}, {"frequency_cm-1": 74, "symmetry": "Bu (⊥ b)", "relative_intensity": 0, "raman_active": false, "kinetic_energy": "Te 68%, O 20%"}, {"frequency_cm-1": 86, "symmetry": "Bg", "relative_intensity": null, "raman_active": true, "kinetic_energy": "Te 87%"}, {"frequency_cm-1": 92, "symmetry": "Au (∥ b)", "relative_intensity": 0, "raman_active": false, "kinetic_energy": "Te 80%, O 16%"}, {"frequency_cm-1": 113, "symmetry": "Bg", "relative_intensity": null, "raman_active": true, "kinetic_energy": "Te 78%"}, {"frequency_cm-1": 116, "symmetry": "Au (∥ b)", "relative_intensity": 0, "raman_active": false, "kinetic_energy": "Te 70%, O 23%"}, {"frequency_cm-1": 122, "symmetry": "Ag", "relative_intensity": null, "raman_active": true, "kinetic_energy": "Te 69%, Ni 21%"}, {"frequency_cm-1": 125, "symmetry": "Bu (⊥ b)", "relative_intensity": 10, "raman_active": false, "kinetic_energy": "Te 65%, O 18%, Ni 17%"}, {"frequency_cm-1": 129, "symmetry": "Bg", "relative_intensity": null, "raman_active": true, "kinetic_energy": "Te 59%, O 29%"}, {"frequency_cm-1": 130, "symmetry": "Bu (⊥ b)", "relative_intensity": 26, "raman_active": false, "kinetic_energy": "Te 43%, O 42%, Ni 15%"}, {"frequency_cm-1": 131, "symmetry": "Ag", "relative_intensity": null, "raman_active": true, "kinetic_energy": "Te 65%, O 28%"}, {"frequency_cm-1": 146, "symmetry": "Au (∥ b)", "relative_intensity": 0, "raman_active": false, "kinetic_energy": "Te 62%, O 24%"}, {"frequency_cm-1": 151, "symmetry": "Bu (⊥ b)", "relative_intensity": 15, "raman_active": false, "kinetic_energy": "Te 49%, Ni 27%, O 24%"}, {"frequency_cm-1": 157, "symmetry": "Bg", "relative_intensity": null, "raman_active": true, "kinetic_energy": "O 51%, Te 27%, Ni 22%"}, {"frequency_cm-1": 162, "symmetry": "Bg", "relative_intensity": null, "raman_active": true, "kinetic_energy": "Ni 45%, O 40%, Te 15%"}, {"frequency_cm-1": 165, "symmetry": "Au (∥ b)", "relative_intensity": 7, "raman_active": false, "kinetic_energy": "Ni 49%, O 32%, Te 18%"}, {"frequency_cm-1": 173, "symmetry": "Ag", "relative_intensity": null, "raman_active": true, "kinetic_energy": "Ni 62%, O 22%, Te 15%"}, {"frequency_cm-1": 185, "symmetry": "Bu (⊥ b)", "relative_intensity": 19, "raman_active": false, "kinetic_energy": "O 56%, Te 40%"}, {"frequency_cm-1": 193, "symmetry": "Ag", "relative_intensity": null, "raman_active": true, "kinetic_energy": "Te 70%, O 26%"}, {"frequency_cm-1": 195, "symmetry": "Bg", "relative_intensity": null, "raman_active": true, "kinetic_energy": "Te 54%, O 31%, Ni 16%"}, {"frequency_cm-1": 195, "symmetry": "Au (∥ b)", "relative_intensity": 0, "raman_active": false, "kinetic_energy": "Ni 60%, O 25%, Te 16%"}, {"frequency_cm-1": 199, "symmetry": "Bu (⊥ b)", "relative_intensity": 37, "raman_active": false, "kinetic_energy": "O 83%"}, {"frequency_cm-1": 204, "symmetry": "Ag", "relative_intensity": null, "raman_active": true, "kinetic_energy": "Ni 61%, Te 20%, O 19%"}, {"frequency_cm-1": 216, "symmetry": "Ag", "relative_intensity": null, "raman_active": true, "kinetic_energy": "O 48%, Ni 37%, Te 15%"}, {"frequency_cm-1": 222, "symmetry": "Au (∥ b)", "relative_intensity": 1, "raman_active": false, "kinetic_energy": "Ni 46%, O 45%"}, {"frequency_cm-1": 225, "symmetry": "Bu (⊥ b)", "relative_intensity": 67, "raman_active": false, "kinetic_energy": "O 45%, Ni 45%"}, {"frequency_cm-1": 235, "symmetry": "Au (∥ b)", "relative_intensity": 25, "raman_active": false, "kinetic_energy": "Ni 51%, O 33%, Te 16%"}, {"frequency_cm-1": 244, "symmetry": "Bg", "relative_intensity": null, "raman_active": true, "kinetic_energy": "Ni 37%, O 36%, Te 27%"}, {"frequency_cm-1": 252, "symmetry": "Au (∥ b)", "relative_intensity": 7, "raman_active": false, "kinetic_energy": "O 83%"}, {"frequency_cm-1": 256, "symmetry": "Bg", "relative_intensity": null, "raman_active": true, "kinetic_energy": "Ni 54%, O 28%, Te 18%"}, {"frequency_cm-1": 261, "symmetry": "Bu (⊥ b)", "relative_intensity": 6, "raman_active": false, "kinetic_energy": "Ni 69%, O 23%"}, {"frequency_cm-1": 262, "symmetry": "Ag", "relative_intensity": null, "raman_active": true, "kinetic_energy": "Ni 48%, O 30%, Te 22%"}, {"frequency_cm-1": 282, "symmetry": "Bg", "relative_intensity": null, "raman_active": true, "kinetic_energy": "Ni 58%, O 26%, Te 16%"}, {"frequency_cm-1": 283, "symmetry": "Bu (⊥ b)", "relative_intensity": 42, "raman_active": false, "kinetic_energy": "O 53%, Ni 37%"}, {"frequency_cm-1": 285, "symmetry": "Ag", "relative_intensity": null, "raman_active": true, "kinetic_energy": "O 82%"}, {"frequency_cm-1": 306, "symmetry": "Bu (⊥ b)", "relative_intensity": 31, "raman_active": false, "kinetic_energy": "O 59%, Ni 23%, Te 18%"}, {"frequency_cm-1": 308, "symmetry": "Bg", "relative_intensity": null, "raman_active": true, "kinetic_energy": "O 82%"}, {"frequency_cm-1": 316, "symmetry": "Au (∥ b)", "relative_intensity": 24, "raman_active": false, "kinetic_energy": "O 72%, Ni 22%"}, {"frequency_cm-1": 321, "symmetry": "Ag", "relative_intensity": null, "raman_active": true, "kinetic_energy": "O 76%"}, {"frequency_cm-1": 334, "symmetry": "Ag", "relative_intensity": null, "raman_active": true, "kinetic_energy": "O 90%"}, {"frequency_cm-1": 336, "symmetry": "Bg", "relative_intensity": null, "raman_active": true, "kinetic_energy": "O 90%"}, {"frequency_cm-1": 348, "symmetry": "Au (∥ b)", "relative_intensity": 0, "raman_active": false, "kinetic_energy": "O 86%"}, {"frequency_cm-1": 368, "symmetry": "Bg", "relative_intensity": null, "raman_active": true, "kinetic_energy": "O 86%"}, {"frequency_cm-1": 373, "symmetry": "Bu (⊥ b)", "relative_intensity": 46, "raman_active": false, "kinetic_energy": "O 92%"}, {"frequency_cm-1": 375, "symmetry": "Au (∥ b)", "relative_intensity": 16, "raman_active": false, "kinetic_energy": "O 91%"}, {"frequency_cm-1": 376, "symmetry": "Ag", "relative_intensity": null, "raman_active": true, "kinetic_energy": "O 91%"}, {"frequency_cm-1": 392, "symmetry": "Bu (⊥ b)", "relative_intensity": 13, "raman_active": false, "kinetic_energy": "O 85%"}, {"frequency_cm-1": 410, "symmetry": "Ag", "relative_intensity": null, "raman_active": true, "kinetic_energy": "O 93%"}, {"frequency_cm-1": 416, "symmetry": "Bg", "relative_intensity": null, "raman_active": true, "kinetic_energy": "O 91%"}, {"frequency_cm-1": 421, "symmetry": "Au (∥ b)", "relative_intensity": 5, "raman_active": false, "kinetic_energy": "O 91%"}, {"frequency_cm-1": 477, "symmetry": "Au (∥ b)", "relative_intensity": 44, "raman_active": false, "kinetic_energy": "O 93%"}, {"frequency_cm-1": 481, "symmetry": "Bu (⊥ b)", "relative_intensity": 14, "raman_active": false, "kinetic_energy": "O 91%"}, {"frequency_cm-1": 483, "symmetry": "Ag", "relative_intensity": null, "raman_active": true, "kinetic_energy": "O 93%"}, {"frequency_cm-1": 494, "symmetry": "Bu (⊥ b)", "relative_intensity": 100, "raman_active": false, "kinetic_energy": "O 94%", "motion": "stretches Te–O"}, {"frequency_cm-1": 502, "symmetry": "Au (∥ b)", "relative_intensity": 11, "raman_active": false, "kinetic_energy": "O 92%"}, {"frequency_cm-1": 506, "symmetry": "Bg", "relative_intensity": null, "raman_active": true, "kinetic_energy": "O 93%"}, {"frequency_cm-1": 527, "symmetry": "Ag", "relative_intensity": null, "raman_active": true, "kinetic_energy": "O 97%"}, {"frequency_cm-1": 532, "symmetry": "Bu (⊥ b)", "relative_intensity": 18, "raman_active": false, "kinetic_energy": "O 97%"}, {"frequency_cm-1": 538, "symmetry": "Bg", "relative_intensity": null, "raman_active": true, "kinetic_energy": "O 98%"}, {"frequency_cm-1": 559, "symmetry": "Bg", "relative_intensity": null, "raman_active": true, "kinetic_energy": "O 95%", "motion": "stretches Te–O"}, {"frequency_cm-1": 580, "symmetry": "Au (∥ b)", "relative_intensity": 8, "raman_active": false, "kinetic_energy": "O 94%", "motion": "stretches Te–O"}, {"frequency_cm-1": 609, "symmetry": "Ag", "relative_intensity": null, "raman_active": true, "kinetic_energy": "O 95%", "motion": "stretches Te–O"}, {"frequency_cm-1": 613, "symmetry": "Bg", "relative_intensity": null, "raman_active": true, "kinetic_energy": "O 94%", "motion": "stretches Te–O"}, {"frequency_cm-1": 617, "symmetry": "Ag", "relative_intensity": null, "raman_active": true, "kinetic_energy": "O 97%", "motion": "stretches Te–O"}, {"frequency_cm-1": 625, "symmetry": "Bu (⊥ b)", "relative_intensity": 12, "raman_active": false, "kinetic_energy": "O 91%", "motion": "stretches Te–O"}, {"frequency_cm-1": 657, "symmetry": "Au (∥ b)", "relative_intensity": 14, "raman_active": false, "kinetic_energy": "O 94%", "motion": "stretches Te–O"}, {"frequency_cm-1": 670, "symmetry": "Bg", "relative_intensity": null, "raman_active": true, "kinetic_energy": "O 93%", "motion": "stretches Te–O"}, {"frequency_cm-1": 684, "symmetry": "Bu (⊥ b)", "relative_intensity": 87, "raman_active": false, "kinetic_energy": "O 92%", "motion": "stretches Te–O"}, {"frequency_cm-1": 713, "symmetry": "Bu (⊥ b)", "relative_intensity": 16, "raman_active": false, "kinetic_energy": "O 93%", "motion": "stretches Te–O"}, {"frequency_cm-1": 715, "symmetry": "Ag", "relative_intensity": null, "raman_active": true, "kinetic_energy": "O 93%", "motion": "stretches Te–O"}, {"frequency_cm-1": 732, "symmetry": "Au (∥ b)", "relative_intensity": 0, "raman_active": false, "kinetic_energy": "O 92%", "motion": "stretches Te–O"}, {"frequency_cm-1": 733, "symmetry": "Au (∥ b)", "relative_intensity": 15, "raman_active": false, "kinetic_energy": "O 93%", "motion": "stretches Te–O"}, {"frequency_cm-1": 733, "symmetry": "Ag", "relative_intensity": null, "raman_active": true, "kinetic_energy": "O 93%", "motion": "stretches Te–O"}, {"frequency_cm-1": 755, "symmetry": "Bg", "relative_intensity": null, "raman_active": true, "kinetic_energy": "O 90%", "motion": "stretches Te–O"}]}, "ground_state": {"method": "r²SCAN+U", "program": "dft", "energy_above_hull_meV_per_atom": 0, "magnetic_order": "antiferromagnetic"}, "notes_on_the_results": {"notes": ["HSE06 gave no electronic permittivity. The response to a field didn't converge with the k-points of our usual mesh, and no finer one was run. So PBEsol stood in for HSE06, with a U of 6.2 eV on Ni. In our tests PBEsol+U's value was 8 to 34% above HSE06's in seven magnets, and 81% in one with a narrow gap, so it doesn't compare well with another crystal's in HSE06.", "The second strongest line, at 684 cm⁻¹, is 87% as strong as the strongest, so a small error could make them change places.", "The Born charges, as means over directions and each element's atoms, are 2.23 for Ni, 3.99 for Te and −2.05 for O. A line's dipole needn't follow from the mean Born charges, since their principal values run from 1.75 to 2.71 for Ni, from 1.49 to 6.31 for Te and from −4.09 to −0.93 for O."]}, "run_times": {"this_property": ["r²SCAN+U finite-difference Γ-point phonons with their ground state (52 atoms, 12 k-points, spin-polarised): 2.9 h on 16 vCPUs (AMD EPYC).", "r²SCAN+U single point with Berry-phase polarisation, 40 runs (52 atoms, 20 k-points, spin-polarised): 5.1 to 13 min each on 16 vCPUs (AMD EPYC), summing to 5.9 h.", "HSE06 single point (52 atoms, 4 k-points, spin-polarised): 68 s on 16 vCPUs (AMD EPYC).", "HSE06 DFPT permittivity and Born charges with their ground state (52 atoms, 4 k-points, spin-polarised): 89 min on 32 vCPUs (AMD EPYC).", "PBEsol+U single point (52 atoms, 12 k-points, spin-polarised): 29 s on 4 vCPUs (AMD EPYC 9R45).", "PBEsol+U single point (52 atoms, 60 k-points, spin-polarised): 36 s on 16 vCPUs (AMD EPYC).", "PBEsol+U single point with band energies, 3 runs (52 atoms, 60 k-points, spin-polarised): from 77 s (bands at 33 k-points) to 1.9 min (bands at 62 k-points) on 16 vCPUs (AMD EPYC), summing to 4.7 min.", "PBEsol+U DFPT permittivity and Born charges with their ground state (52 atoms, 4 k-points, spin-polarised): 12 min on 16 vCPUs (AMD EPYC).", "PBEsol+U DFPT permittivity and Born charges with their ground state (52 atoms, 12 k-points, 144-point k-mesh for the field's response in a reduced basis, spin-polarised): 28 min on 32 vCPUs (Intel Xeon).", "Together these used 207 vCPU-hours."]}}